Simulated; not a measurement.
{"formula": "Cs2S3", "space_group": "Cmc2_1", "property": "orbital make-up of the electronic states", "method": {"name": "r²SCAN+rVV10, with Löwdin's projections of the states", "program": "our DFT code", "known_error": "In our tests on 61 crystals, our DFT code and VASP agreed within 0.05 eV on a centre and 1 point on a share nine times in ten, but another choice of orbitals often changes a share by 10 to 60% of itself, and typically moves a centre by 0.1 eV, or by 0.3 for an early metal's d and 0.7 for a metal's p."}, "notes": ["Our DFT code projects the states on free atoms' orbitals, made orthogonal by Löwdin's method, and our own script averages over energy, so counts and shares are approximate.", "A shell's centre is the mean energy of the middle 80% of its filled states, over all its element's atoms, and its marks are the means around their 10% and 90% points. Its count includes its share of the bonds, so a formally empty shell has one too.", "Energies are from the valence-band top, and states are counted down to −17 eV. A shell may have gaps between its marks, so its centre is a mean and needn't be a level. Weight in a distant band can pull a mark far out, and the centre too.", "The shares of the highest filled and the lowest empty state are means over any states that are degenerate with them. Those within 0.3 eV can differ, since a flatter band nearby can outweigh that state.", "The rest of the states lies in shells that aren't named, such as most elements' outer s, or in no orbital, as between the atoms. At the lowest empty state it is so large that the named shells are a poor description. Most metals' empty p shells aren't projected on, so their neighbours' counts and shares take in part of that weight.", "The empty d shell of Cs isn't projected on, so the other atoms' shares take in part of that weight.", "These states are calculated without spin–orbit coupling, which would split Cs 5p.", "The remaining notes are on the crystal's structure and ground state.", "The gap in r²SCAN+rVV10 is typically 20 to 30% too narrow, by our tests."], "structure": {"cell": {"a": 7.619, "b": 11.006, "c": 7.957}, "sites": [["Cs", "4a", 0, 0.0704, 0], ["Cs", "4a", 0, 0.3983, 0.7738], ["S", "4a", 0, 0.2938, 0.3053], ["S", "8b", 0.2204, 0.3346, 0.1599]], "relaxed_in": "r²SCAN+rVV10", "starting_structure": "a measured one from the Crystallography Open Database"}, "values": {"filled_shells": {"Cs 5p": {"electrons_per_atom": 6.0, "centre_eV": -8.45, "lower_mark_eV": -8.9, "upper_mark_eV": -8.0}, "S 3p": {"electrons_per_atom": 4.6, "centre_eV": -2.74, "lower_mark_eV": -7.2, "upper_mark_eV": -0.4}}, "shares_within_0.3_eV_of_the_valence_band_top_percent": {"S 3p": 93, "the rest": 7}, "shares_within_0.3_eV_of_the_conduction_band_bottom_percent": {"S 3p": 64, "the rest": 36}, "shares_of_the_highest_filled_state_percent": {"S 3p": 96, "the rest": 4}, "shares_of_the_lowest_empty_state_percent": {"S 3p": 60, "the rest": 40}}, "ground_state": {"method": "r²SCAN+rVV10", "program": "our DFT code", "energy_above_hull_meV_per_atom": 0, "magnetic_order": "none"}, "notes_on_the_results": {"notes": ["The highest energy at which Cs 5p holds most of the states is −7.91 eV, and the next band begins 2.65 eV above that."]}, "run_times": {"this_property": ["Our DFT code, r²SCAN+rVV10 single point with density of states (10 atoms, 4×4×4 k-mesh, 567-point k-mesh for the density of states): 19 s on 16 vCPUs (AMD EPYC)."]}}